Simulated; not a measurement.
{"formula": "BaRh2Si9", "space_group": "C2/c", "property": "point defect", "of": {"defect": "N on Si's site", "site": ["Si", "8f", 0.0006, 0.3402, 0.5248]}, "method": {"name": "r²SCAN supercell at one k-point, searched from several starting structures in PBEsol, corrected for its size, and set against HSE06's band edges", "program": "VASP 6.6.1, with our DFT code for the band edges and the permittivity, and pydefect 0.10.1 for the correction"}, "notes": ["This method can miss carriers that trap themselves on low-spin Co in its oxides, so it may miss one on Rh here, and a shallow level may in truth be deep.", "N₂ is taken as no richer than at 1000 K and 1 bar, and all else is at 0 K.", "Only the nearest neighbours are listed, so longer bonds may be left out.", "The remaining notes are on the crystal's structure and ground state.", "In an intermetallic compound, boride, carbide or silicide of a transition metal, the gap in r²SCAN can be too wide as well as too narrow."], "caution": "Some of these results are doubtful; see the notes after them.", "values": {"host_band_gap_eV": 0.34, "stable_charges": null, "transition_levels": [{"charges": "0/-1", "above_valence_band_eV": null, "below_conduction_band_eV": null}], "formation_energy_with_fermi_level_at_valence_band_top_eV": {"0": null, "-1": 3.27}, "formation_energy_with_fermi_level_in_mid_gap_eV": null, "growth_for_these_energies": {"favours_the_defect": "most", "chemical_potentials_from_elements_at_0_K_eV": {"N": -2.3, "Si": 0.0}, "in_equilibrium_with": ["the phases into which the crystal would decompose, in its place", "elemental Si", "solid BaSi₂ from the Materials Project", "solid BaSi₆N₈ from the Materials Project"]}}, "structure": {"cell": {"a": 6.235, "b": 21.366, "c": 6.249, "beta": 90.36}, "sites": [["Ba", "4e", 0, 0.1869, 0.25], ["Rh", "4e", 0, 0.569, 0.25], ["Rh", "4e", 0, 0.9318, 0.25], ["Si", "4e", 0, 0.7504, 0.25], ["Si", "8f", 0.0006, 0.3402, 0.5248], ["Si", "8f", 0.1264, 0.0435, 0.1113], ["Si", "8f", 0.128, 0.4555, 0.3889], ["Si", "8f", 0.2267, 0.159, 0.7528]], "relaxed_in": "r²SCAN", "starting_structure": "a calculated one from the Materials Project"}, "ground_state": {"method": "r²SCAN", "program": "our DFT code", "energy_above_hull_meV_per_atom": 11, "magnetic_order": "none"}, "notes_on_the_results": {"notes": ["Charges from +1 to −1 were calculated, in a supercell of 96 atoms whose images lie 12.5 Å apart. There, at one mean-value k-point, away from Γ, VASP relaxed twelve defect structures with PBEsol, and then, with r²SCAN, the best at each charge that the defect held. A relaxation stops, often at its first step in the second functional, once it is predicted to gain under 4 meV more in the first or 8 meV in the second, and that gain is counted. One that runs out of steps may have up to 50 meV left. The size correction (after Kumagai and Oba) uses a static permittivity of 30 to 45 by axis, from our DFT code's perturbation theory with r²SCAN. That functional gives this crystal a direct gap of only 0.30 eV, so the permittivity is a rough one, from a coarse k-mesh that avoids the points of high symmetry. Of three sites it is on the one that is lowest at a charge of +1, by 0.18 and 1.47 eV in PBEsol. Its other charges were started only there, and on another site its levels may differ. Of the five sites that Si has, only three were calculated.", "Aligned by the mean electrostatic potential, HSE06's valence-band top lies 0.20 eV below r²SCAN's, and its conduction-band bottom level with r²SCAN's, whose gap is 0.14 eV with the supercell's settings. Unless it is said below, a deep level stays put while those edges move, so its depth changes by that edge's shift.", "At a charge of −1, it has 3 Si at 1.86 Å, where Si had 5 Si at 2.39 to 2.81 Å and 1 Rh at 2.40 Å (of which 1 Rh is now 3.64 Å away and 2 Si are now 3.25 to 3.35 Å away), and lies 1.0 Å off the site.", "These energies put the crystal 11 meV per atom above its competing phases of other formulas, which is within the functional's error, so it is taken as level with them, which narrows the chemical potentials' range or fixes them.", "These further numbers aren't settled. A state at a charge of +1 isn't counted, since some of the charge is in a band. If it is counted, then by r²SCAN's own states, at +1 and −1, (+1/−1) lies 0.10 eV above the valence-band top. A carrier in a wide orbital is counted from its band edge there, and moves with it from r²SCAN to HSE06. The energy of so spread a hole depends on the cell. At its one k-point, the perfect crystal's highest filled level lies 0.13 eV below the valence-band top.", "By a count of its electrons it could be a donor, but no run at a positive charge gave a state that is counted. r²SCAN's valence band lies above HSE06's, and may cover a donor level. So any level near that band may be wrong, and a positive charge may be stable. The hole at a charge of 0 may then be deep, so that charge's energy and levels aren't settled. That charge may be the lowest in mid-gap, so the energy there isn't settled.", "These numbers aren't settled, and are only for information. The charges that came out stable are 0 and −1. With the Fermi level at the valence-band top, the formation energy came out at 3.26 eV at a charge of 0. Counted from the valence-band top, the runs put the level (0/−1) at 0.00 eV. In mid-gap the formation energy came out at 3.10 eV."], "on_the_method": {"known_error": "Twenty donors' levels were 0.15 eV from measured ones on average, but the seven deeper than 0.1 eV were 0.4 off and the worst 1.4; formation energies were 0.5 eV off for Schottky and Frenkel pairs, nearly all in halides, and a like calculation of neutral oxygen vacancies was 0.8 eV off."}}, "run_times": {"this_property": ["Our DFT code, r²SCAN single point (24 atoms, 24 k-points): 6 s on 4 vCPUs (AMD EPYC 9R45).", "Our DFT code, HSE06 single point with band energies, 3 runs (24 atoms, 36 k-points): from 2.4 min (bands at 5 k-points) to 3.9 min (bands at 10 k-points) on 32 vCPUs, summing to 8.8 min.", "Our DFT code, r²SCAN single point with band energies (24 atoms, 48 k-points, bands at 4 k-points): 24 s on 4 vCPUs (Intel Xeon Platinum 8375C).", "Our DFT code, r²SCAN DFPT permittivity and Born charges with their ground state (24 atoms, 36 k-points): 35 min on 4 vCPUs (Intel Xeon).", "Our DFT code, r²SCAN DFPT Γ-point phonons with their ground state (24 atoms, 36 k-points): 3.8 min on one H100 GPU.", "pydefect, finite-size charge corrections, 12 runs: 2 to 3 s each on 4 vCPUs, summing to 31 s.", "Its runs, timed or not, include those on the perfect crystal, and any on an element, but not those behind its hull of competing phases."]}}